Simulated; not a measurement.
{"formula": "MnRhAl2", "space_group": "P4/mmm", "property": "plasma frequency and Fermi velocity", "method": {"name": "r²SCAN", "program": "The DFT code and BoltzTraP2 26.3.1", "known_error": "In our tests on 28 metals, its plasma frequencies missed the measured ones by 13% in the median and were mostly too high, most of all in the magnets Fe and FeSn, at 1.7 and 2.6 times the measured."}, "notes": ["BoltzTraP2 interpolated the bands from 324 irreducible k-points. The sums over the Fermi surface are at 300 K, without spin–orbit coupling. The plasma frequency is Drude's, unscreened. All electrons are taken to have one mean free path λ, which isn't calculated. Correlations that make electrons heavier are left out.", "These are the figures of the magnetic order that is given, and can change much with that order.", "The remaining notes are on the crystal's structure and ground state.", "r²SCAN can give a metal moments that are too large, or that the real one lacks, and can choose the wrong order."], "values": {"plasma_frequency_eV": 5.12, "rms_fermi_velocity_1e5_m_per_s": 6.46, "resistivity_times_mean_free_path_1e-16_ohm_m2": 13.3, "lowest_plasma_frequency_eV": 4.43, "highest_plasma_frequency_eV": 6.28, "resistivity_times_mean_free_path_along_best_axis_1e-16_ohm_m2": 9.48, "resistivity_times_mean_free_path_along_worst_axis_1e-16_ohm_m2": 16.7, "spin_polarisation_of_current_percent": 32}, "structure": {"cell": {"a": 2.895, "c": 6.402}, "sites": [["Mn", "1a", 0, 0, 0], ["Rh", "1b", 0, 0, 0.5], ["Al", "2h", 0.5, 0.5, 0.2592]], "relaxed_in": "r²SCAN", "starting_structure": "a calculated one, made by putting other elements into a structure from the Materials Project or the Crystallography Open Database and relaxing it with the learned potential PET-OMat"}, "ground_state": {"method": "r²SCAN", "program": "dft", "energy_above_hull_meV_per_atom": 35, "magnetic_order": "ferromagnetic"}, "notes_on_the_results": {"notes": ["The plasma frequency is 4.43 eV in the ab plane and 6.28 along c, with a root mean square of 5.12.", "The resistivity times λ is 16.7 × 10⁻¹⁶ Ω m² in the ab plane and 9.48 along c, with a harmonic mean of 13.3.", "The mean plasma frequency is 4.16 eV for the majority spin and 2.98 eV for the minority spin, which add in squares. In these sums the two spins have 0.14 and 0.19 states per eV and atom, with root-mean-square velocities of 8.04 and 4.97 × 10⁵ m/s. With one relaxation time, the current's spin polarisation is 32%, in favour of the majority spin."]}, "run_times": {"this_property": ["r²SCAN single point with band energies, 3 runs (4 atoms, 4,096 k-points, spin-polarised): from 8 s (bands at 324 k-points) to 12 s (bands at 320 k-points) on 16 vCPUs (AMD EPYC), summing to 30 s.", "BoltzTraP2, band interpolation and Boltzmann transport, 2 runs (4 atoms, 9 bands): 23 s (126 irreducible k-points) and 23 s (324 irreducible k-points) on 4 vCPUs (Intel Xeon).", "Together these used 11 vCPU-minutes."]}}